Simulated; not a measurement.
{"property": "binding energies and charge levels of a defect pair", "host": "β-Si₃N₄", "formula": "Si3N4", "space_group": "P6_3/m", "defect": "Mg on a site of Si next to O on a site of N", "symbol": "Mg_Si–O_N", "method": "The defects' values and the gaps are calculated by DFT, and not measured. The main ones are the hybrid HSE06's, with PBE0's and r²SCAN's beside them where those were obtained. The program is the DFT code (and for some runs version 0.2.0), a plane-wave PAW code, at 420 eV, with one mean-value k-point in each supercell. In every functional the cell is held at r²SCAN's lattice, and the host's sites and the distances between them are r²SCAN's. At each charge r²SCAN relaxed many starts in the small cell (sites, bonds made or broken, spins and random moves), and the best of those in the main cell. HSE06 then relaxed the best few at the charges that might be stable, with further starts where a carrier might settle on one atom. PBE0, whose gap is wider, relaxed HSE06's lowest states again. Charged cells have Kumagai and Oba's correction (Phys. Rev. B 89, 195205), by our own code, with the static permittivity. Band edges are the perfect crystal's in the same functional, a hybrid's from a coarse mesh plus r²SCAN's change to a fine one, and they aren't shifted to the measured gap. As a check of the size, r²SCAN's lowest structures were relaxed again in the large cell. There is no spin–orbit coupling, dispersion term or vibrational energy. Each run's spin is collinear and fixed. Open shells with no net spin were tried only on dangling bonds in a covalent crystal, or where some moments had turned over by themselves. Holes on separate anions were mostly tried only with parallel spins, so their net spin is undecided.", "known_error": "Against 60 measured levels of pairs, most of them in Si and none a deep one in an oxide, this method's HSE06 missed by 0.09 eV on average and by at most 0.42, so close levels or spins may be in the wrong order, and 14 of the 60 came out metastable or at or beyond a band's edge. Against 18 measured binding energies HSE06 missed by 0.21 eV on average and by at most 0.74, nearly always binding too strongly. Other functionals' values weren't checked against measurements. Levels in wide-gap oxides and nitrides are probably less sure, since they move with the share of exact exchange. The large cell moved about 95% of r²SCAN's levels and bindings by 0.09 eV or less, though it tends to move a layered host's further. Searching 61 defects again, with three times the random moves, found a lower state in HSE06 for 5 of them, by 0.2 to 0.5 eV, and at 7 of 183 stable charges.", "definitions": "The two parts are nearest neighbours of their kinds of site, and an interstitial lies beside its partner or on an atom beside it. A binding energy is the separate parts' energy less the pair's, so it's positive where they attract. At a fixed charge the parts share it in the cheapest way that their counted states allow, which may leave a hole (h⁺) or an electron (e⁻) to the crystal. At a given Fermi level each has its own stable charge, and electrons come and go at that level. A neutral defect is the lowest of its neutral state and its charged ones with their carriers given to the crystal, at the band's edge or self-trapped. Each charge has the lowest sites, shape and spin that were found for it, so a level may join states on unlike sites. Levels are thermodynamic. Stable charges, structures and unlabelled values are HSE06's. A level at or just beyond an edge is of a localised state, and may lie inside the real gap, above all where HSE06's is too narrow. Another functional's values are for the same charges, from its own valence band, and may lie outside its own gap. They're left out where no such state was obtained in it, or its lowest isn't counted. A state isn't counted if a carrier has over 30% of its weight spread on the far half of the atoms, so shallow, hydrogen-like levels are missing, and such a donor or acceptor shows as charged across the gap. Nor is one in which the host breaks down at an extreme charge, by joining its anions with more holes than the parts bring or by further atoms leaving their sites, though most that have a milder charge's shape do count, as do most pairs with v_O at +2. Such states weren't searched in full. A state's energy is its cell's less the perfect cell's, with its electrons exchanged at the valence band's top and no reservoir for its atoms. Its nearest atoms are in Å from its middle. An atom's moment is the spin in its share of the cell, which can be a neighbour's dangling bond's. A small v is a vacancy.", "notes_with_values_in_HSE06_unless_they_name_another_method": ["Some of these results are doubtful; see the notes after them."], "band_gap_eV": {"HSE06": 5.78, "PBE0": 6.54, "r2SCAN": 4.99}, "binding_energies": {"at_fixed_charge": [{"reaction": "Mg_Si(0) + O_N(+1) → Mg_Si–O_N(+1)", "binding_eV": {"HSE06": 1.24, "PBE0": 1.23}}, {"reaction": "Mg_Si(-1) + O_N(+1) → Mg_Si–O_N(0)", "binding_eV": {"HSE06": 1.75, "PBE0": 1.75, "r2SCAN": 1.93, "r2SCAN_in_the_large_cell": 1.91}}, {"reaction": "Mg_Si(-2) + O_N(+1) → Mg_Si–O_N(-1)", "binding_eV": {"HSE06": 2.61, "PBE0": 2.61, "r2SCAN": 2.58, "r2SCAN_in_the_large_cell": 2.6}}, {"reaction": "Mg_Si(-2) + O_N(-1) → Mg_Si–O_N(-3)", "binding_eV": {"HSE06": -0.51, "PBE0": -0.51, "r2SCAN": -0.5, "r2SCAN_in_the_large_cell": -0.48}}], "by_fermi_level_in_HSE06": [{"fermi_level": "the valence band's top", "reaction": "Mg_Si(0) + O_N(+1) → Mg_Si–O_N(+1)", "binding_eV": {"HSE06": 1.24}}, {"fermi_level": "mid-gap", "reaction": "Mg_Si(-2) + O_N(+1) → Mg_Si–O_N(-1)", "binding_eV": {"HSE06": 2.61}}, {"fermi_level": "the conduction band's bottom", "reaction": "Mg_Si(-2) + O_N(-3) → Mg_Si–O_N(-3) + 2 e⁻", "binding_eV": {"HSE06": -1.69}}], "between_neutral_defects_in_HSE06": {"binding_eV": {"HSE06": 5.36}, "with_their_carriers_in_the_crystal": []}, "further_apart_in_r2SCAN": {"charge": -1, "about": "Some pairings beyond nearest neighbours, on the nearest pair's kinds of site, each relaxed once at its spin, with no search. A negative energy means that it's bound more strongly.", "pairings": [{"sites_apart_Å": 3.38, "energy_above_the_nearest_pair_eV": {"r2SCAN": 1.58}}, {"sites_apart_Å": 3.91, "energy_above_the_nearest_pair_eV": {"r2SCAN": 1.55}}]}}, "stable_charges_in_HSE06": [1, 0, -1, -3], "charge_transition_levels": [{"transition": "(+1/0)", "above_valence_band_eV": {"HSE06": 0.03, "PBE0": 0.4}, "below_conduction_band_in_HSE06_eV": 5.75}, {"transition": "(0/-1)", "above_valence_band_eV": {"HSE06": 0.55, "PBE0": 0.93, "r2SCAN": 0.27, "r2SCAN_in_the_large_cell": 0.24}, "below_conduction_band_in_HSE06_eV": 5.23}, {"transition": "(-1/-3)", "above_valence_band_eV": {"HSE06": 5.51, "PBE0": 5.9, "r2SCAN": 4.86, "r2SCAN_in_the_large_cell": 4.86}, "below_conduction_band_in_HSE06_eV": 0.27}], "levels_of_metastable_charges_between": [{"transition": "(-2/-3)", "above_valence_band_eV": {"HSE06": 4.95, "r2SCAN": 4.36}, "below_conduction_band_in_HSE06_eV": 0.82}], "parts_alone": {"Mg_Si": {"stable_charges_in_HSE06": [0, -1, -2], "charge_transition_levels": [{"transition": "(0/-1)", "above_valence_band_eV": {"HSE06": 0.54, "PBE0": 0.91, "r2SCAN": 0.28, "r2SCAN_in_the_large_cell": 0.25}, "below_conduction_band_in_HSE06_eV": 5.24}, {"transition": "(-1/-2)", "above_valence_band_eV": {"HSE06": 1.41, "PBE0": 1.79, "r2SCAN": 0.91, "r2SCAN_in_the_large_cell": 0.92}, "below_conduction_band_in_HSE06_eV": 4.37}]}, "O_N": {"stable_charges_in_HSE06": [1, -1, -3], "charge_transition_levels": [{"transition": "(+1/-1)", "above_valence_band_eV": {"HSE06": 3.95, "PBE0": 4.34, "r2SCAN": 3.32, "r2SCAN_in_the_large_cell": 3.32}, "below_conduction_band_in_HSE06_eV": 1.83}, {"transition": "(-1/-3)", "above_valence_band_eV": {"HSE06": 5.18, "PBE0": 5.57, "r2SCAN": 4.53, "r2SCAN_in_the_large_cell": 4.54}, "below_conduction_band_in_HSE06_eV": 0.59}], "levels_of_metastable_charges_between": [{"transition": "(+1/0)", "above_valence_band_eV": {"HSE06": 4.14, "PBE0": 4.53, "r2SCAN": 3.44, "r2SCAN_in_the_large_cell": 3.43}, "below_conduction_band_in_HSE06_eV": 1.63}, {"transition": "(0/-1)", "above_valence_band_eV": {"HSE06": 3.75, "PBE0": 4.14, "r2SCAN": 3.21, "r2SCAN_in_the_large_cell": 3.21}, "below_conduction_band_in_HSE06_eV": 2.02}, {"transition": "(-2/-3)", "above_valence_band_eV": {"HSE06": 4.42, "r2SCAN": 3.74}, "below_conduction_band_in_HSE06_eV": 1.36}]}}, "states": [{"method": "HSE06", "charge": 1, "stable_for_fermi_levels_eV": [0.0, 0.03], "net_spin_μB": 2, "structure": "One O lies on a 3-fold site of N, with 2 Si at 1.68 to 1.71 Å and 1 Mg at 1.94 Å. One Mg lies on a 4-fold site of Si, with 3 N at 1.90 to 2.01 Å and 1 O at 1.94 Å. Those two atoms are 1.94 Å apart. Its largest moments, in μB, are 0.72 on N and 0.72 on N.", "energy_eV": {"HSE06": -1468.039}, "of_which_Kumagai_Oba_correction_eV": 0.194, "nearest_atoms": ["O -0.05 0.48 -0.84", "Mg 0.05 -0.48 0.84", "Si -0.03 -0.58 -2.13", "Si -0.23 2.18 -0.65", "N -0.05 0.47 2.48", "N 1.54 -1.78 0.84", "N -1.55 -1.70 0.84"]}, {"method": "HSE06", "charge": 0, "stable_for_fermi_levels_eV": [0.03, 0.55], "net_spin_μB": 1, "structure": "One O lies on a 3-fold site of N, with 2 Si at 1.68 to 1.70 Å and 1 Mg at 1.95 Å. One Mg lies on a 4-fold site of Si, with 3 N at 1.91 to 2.00 Å and 1 O at 1.95 Å. Those two atoms are 1.95 Å apart. Its largest moments, in μB, are 0.73 on N.", "energy_eV": {"HSE06": -1468.012}, "of_which_Kumagai_Oba_correction_eV": 0, "nearest_atoms": ["O 0.00 0.49 -0.84", "Mg 0.00 -0.49 0.84", "Si -0.01 -0.58 -2.13", "Si -0.20 2.17 -0.65", "N 0.05 0.49 2.48", "N -1.50 -1.68 0.83", "N 1.55 -1.75 0.83"], "next_state_found": {"method": "HSE06", "higher_by_eV": {"HSE06": 0.02}, "net_spin_μB": 1, "structure": "One Mg lies on a 4-fold site of Si, with 3 N at 1.92 to 2.03 Å and 1 O at 1.93 Å. One O lies on a 3-fold site of N, with 2 Si at 1.68 to 1.69 Å and 1 Mg at 1.93 Å. Those two atoms are 1.93 Å apart. Its largest moments, in μB, are 0.70 on N."}}, {"method": "HSE06", "charge": -1, "stable_for_fermi_levels_eV": [0.55, 5.51], "net_spin_μB": 0, "structure": "One Mg lies on a 4-fold site of Si, with 3 N at 1.93 to 1.94 Å and 1 O at 1.99 Å. One O lies on a 3-fold site of N, with 2 Si at 1.68 Å and 1 Mg at 1.99 Å. Those two atoms are 1.99 Å apart.", "energy_eV": {"HSE06": -1467.463}, "of_which_Kumagai_Oba_correction_eV": 0.209, "nearest_atoms": ["Mg -0.77 0.63 0.00", "O 0.77 -0.63 0.00", "Si 0.40 -2.27 0.00", "Si 2.24 0.18 0.00", "N -0.76 1.63 1.65", "N -0.76 1.63 -1.65", "N -2.28 -0.57 0.00"]}, {"method": "HSE06", "charge": -2, "stable_for_fermi_levels_eV": null, "net_spin_μB": 1, "structure": "One O lies on a 3-fold site of N, with 2 Si at 1.65 to 1.72 Å and 1 Mg at 1.97 Å. One Mg lies on a 4-fold site of Si, with 3 N at 1.93 to 1.95 Å and 1 O at 1.97 Å. Those two atoms are 1.97 Å apart. Its largest moments, in μB, are 0.28 on Si and 0.22 on Si.", "energy_eV": {"HSE06": -1461.398}, "of_which_Kumagai_Oba_correction_eV": 0.81}, {"method": "HSE06", "charge": -3, "stable_for_fermi_levels_eV": [5.51, 5.78], "net_spin_μB": 0, "structure": "One Si lies between the sites, with 3 N at 1.82 to 1.88 Å. One O lies 0.31 Å from a 3-fold site of N, with 1 Si at 1.55 Å and 1 Mg at 1.84 Å. One Mg lies on a 4-fold site of Si, with 1 O at 1.84 Å and 3 N at 1.96 to 2.05 Å. A 4-fold site of Si is empty, 1.49 Å from the Si, 1.73 Å from the O and 2.73 Å from the Mg.", "energy_eV": {"HSE06": -1456.446}, "of_which_Kumagai_Oba_correction_eV": 1.899, "nearest_atoms": ["Si 1.64 -1.33 0.00", "O -1.24 0.12 0.00", "Mg -0.70 1.88 0.00", "Si -2.71 -0.37 0.00", "N 0.50 -1.69 -1.45", "N 0.50 -1.69 1.45", "N 1.71 0.49 0.00", "N 0.07 2.62 -1.64", "N 0.07 2.62 1.64", "N -2.53 2.82 0.00"]}, {"method": "HSE06", "charge": -4, "stable_for_fermi_levels_eV": null, "net_spin_μB": 1, "structure": "One Mg lies on a 4-fold site of Si, with 4 N at 1.97 to 2.12 Å and 1 O at 2.16 Å. One O lies between the sites, with 2 Si at 1.64 to 1.78 Å and 1 Mg at 2.16 Å. A 3-fold site of N is empty, 3.22 Å from the Mg and 1.44 Å from the O. Those two atoms are 2.16 Å apart. Of the host's other atoms, these have drawn together: N–Si from 3.11 to 1.95 Å. Its largest moments, in μB, are 0.25 on Si, 0.19 on Si and 0.15 on Si.", "energy_eV": {"HSE06": -1449.567}, "of_which_Kumagai_Oba_correction_eV": 3.147}, {"method": "HSE06", "charge": -5, "stable_for_fermi_levels_eV": null, "net_spin_μB": 0, "structure": "One Mg lies on a 4-fold site of Si, with 4 N at 1.97 to 2.09 Å and 1 O at 2.15 Å. One O lies between the sites, with 2 Si at 1.68 to 1.84 Å and 1 Mg at 2.15 Å. A 3-fold site of N is empty, 3.17 Å from the Mg and 1.54 Å from the O. Those two atoms are 2.15 Å apart. Of the host's other atoms, these have drawn together: N–Si from 3.11 to 1.90 Å and Si–Si from 2.91 to 2.39 Å.", "energy_eV": {"HSE06": -1443.526}, "of_which_Kumagai_Oba_correction_eV": 4.923}], "search": {"charges_tried": [-5, -4, -3, -2, -1, 0, 1, 2, 3], "r2SCAN_relaxations_in_the_small_cell": 523, "r2SCAN_relaxations_in_the_main_cell": 42, "HSE06_relaxations": 21}, "host_crystal": {"lattice": "relaxed in r²SCAN", "primitive_cell_Å": ["0.0000 0.0000 -2.9056", "3.8027 -6.5865 0.0000", "-7.6055 0.0000 0.0000"], "atoms_Å": ["Si -4.0126 -3.9121 -2.1792", "Si 0.2099 -2.6744 -0.7264", "Si 1.3817 -5.4311 -0.7264", "Si -5.1844 -1.1554 -2.1792", "Si -2.2112 -1.5190 -2.1792", "Si -1.5916 -5.0676 -0.7264", "N -3.8027 -2.1955 -2.1792", "N 0.0000 -4.3910 -0.7264", "N -2.4278 -4.6168 -2.1792", "N -1.3750 -1.9697 -0.7264", "N -4.8211 -4.4109 -0.7264", "N 1.0184 -2.1756 -2.1792", "N 1.4094 -6.3806 -2.1792", "N -5.2121 -0.2059 -0.7264"], "static_permittivity_in_r2SCAN_xx_yy_zz": [7.7, 7.7, 7.7], "supercells": {"small": {"atoms": 84, "nearest_image_Å": 9.6}, "main": {"atoms": 168, "nearest_image_Å": 13.2, "matrix": [[0, 2, 1], [0, 1, -1], [-4, -1, 0]], "k_point": [0.105, -0.188, -0.292]}, "large": {"atoms": 336, "nearest_image_Å": 16.3}}}, "notes_on_the_results": {"notes_with_values_in_HSE06_unless_they_name_another_method": ["Mg_Si–O_N(-3) has more of the host's atoms off their sites than at -1, so its further carriers may be held by the rearranged host as much as by the defect.", "O_N(0) has more of the host's atoms off their sites than at +1, so its further carriers may be held by the rearranged host as much as by the defect.", "O_N(-1) has more of the host's atoms off their sites than at +1, so its further carriers may be held by the rearranged host as much as by the defect.", "O_N(-3) has more of the host's atoms off their sites than at +1, so its further carriers may be held by the rearranged host as much as by the defect.", "O_N(-3) has more electrons than such parts usually hold, near the conduction band, so some may be the host's own."]}, "run_times": ["search of many r²SCAN relaxations, four at a time, in the small cell, 13 runs (84 atoms): 572 to 1,492 s each on 16 vCPUs (AMD EPYC, Intel Xeon).", "r²SCAN relaxation, in the main cell, 45 runs: 34 to 197 s each on 8 vCPUs (AMD EPYC, Intel Xeon).", "HSE06 band edges, in the primitive cell (14 atoms): 13 s on 32 vCPUs (AMD EPYC).", "r²SCAN band edges, in the primitive cell, 2 runs (14 atoms): 4 to 16 s each on 32 vCPUs (AMD EPYC).", "HSE06 relaxation, in the main cell, 22 runs: 5 to 15 s each on one H100.", "r²SCAN relaxation, in the large cell: 35 s on 32 vCPUs (AMD EPYC).", "r²SCAN relaxation, in the large cell, 4 runs: 5 to 8 s each on one H100.", "PBE0 relaxation, in the main cell, 5 runs: 5 to 10 s each on one H100.", "PBE0 band edges, in the primitive cell (14 atoms): 11 s on 32 vCPUs (AMD EPYC)."]}